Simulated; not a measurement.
{"formula": "Nb3Ge", "space_group": "Pm-3n", "property": "surface energy and work function", "of": {"face": "(1 1 0)", "terminations": ["Ge, with Nb at 0.91 Å beneath it as cut", "Nb, with Nb at 0.91 Å and Nb at 1.82 Å beneath it as cut"]}, "method": {"name": "r²SCAN on a slab", "program": "dft", "known_error": "In our r²SCAN tests on four faces of Fe and Ni, work functions were 0.25 to 1.0 eV too low, and Fe's mean surface energy matched measurement; other magnets' are untested."}, "notes": ["The slab was started in the crystal's magnetic order, and no other was tried at the face.", "The surface stress is rough: in our test on one face of a metal, it went from 0.8 to 1.9 N/m with the mesh and the thickness.", "The slab's two sides differ, so its energy and stress are their means, and any pair of numbers is in the order of the terminations.", "The slab is bare and stoichiometric. A learned potential (PET-OMat) chose its cut and starting positions, from which r²SCAN relaxed it, with its middle held. A reconstruction may have been missed, and no other thickness was tried.", "The remaining notes are on the crystal's structure and ground state.", "A real form can lie above another if it is made at high pressure or temperature. DFT can also misrank two forms, as r²SCAN puts rutile above anatase, and hcp Co above bcc."], "caution": "The crystal's structure or ground state is in some doubt; see the notes after the results.", "values": {"mean_surface_energy_J_per_m2": 2.05, "work_function_eV": [4.7, 3.6], "mean_tensile_surface_stress_averaged_over_directions_N_per_m": 2.4, "outer_atoms_move_out_from_slab_middle_A": [{"Ge": -0.28}, {"Nb": -0.16}]}, "structure": {"cell": {"a": 5.147}, "sites": [["Nb", "6c", 0.25, 0, 0.5], ["Ge", "2a", 0, 0, 0]], "relaxed_in": "r²SCAN", "starting_structure": "a calculated one from the Materials Project", "slab": {"atoms": 24, "thickness_A": 10.9, "surface_cell": {"a": 5.15, "b": 7.28, "gamma": 90.0}}}, "ground_state": {"method": "r²SCAN", "program": "dft", "energy_above_hull_meV_per_atom": 50, "magnetic_order": "ferromagnetic", "kind_of_order_is_decided_in_this_method": false}, "notes_on_the_results": {"notes": ["The cut breaks 32.0 Nb–Ge (2.88 Å) and 26.7 Nb–Nb (2.57 to 3.15 Å) bonds per nm², for the two new faces together.", "Another cut of this face gives 2.11 J/m², as the mean of its two sides.", "The remaining notes are on the crystal's structure and ground state.", "Another structure of this formula, one from the Materials Project in space group P4_2/n, lies 42 meV per atom below the crystal.", "The magnetic order is undecided, since the lowest states are too close to rank with confidence. DFT often gives a metal weak moments that the real one lacks, so this one's may not be real."]}, "run_times": {"this_property": ["The learned potential PET-OMat, screening and relaxations of candidate slabs, 3 runs (at most 96 atoms): from 37 s (1 face) to 2.1 min (8 faces) on 16 vCPUs (AMD EPYC), summing to 3.4 min.", "r²SCAN relaxation in a fixed cell, 5 runs (spin-polarised, cell with vacuum): from 5.5 min (24 atoms, 35 k-points, 5 steps) to 26 min (48 atoms, 21 k-points, 5 steps) on 16 vCPUs, summing to 67 min.", "r²SCAN relaxation in a fixed cell (16 atoms, 49 k-points, spin-polarised, cell with vacuum, 6 steps): 44 s on one H100 GPU.", "r²SCAN single point, 11 runs: from 64 s (40 atoms, 56 k-points, cell with vacuum) to 21 min (48 atoms, 44 k-points, spin-polarised, cell with vacuum) on 16 vCPUs, summing to 55 min.", "r²SCAN single point, 5 runs (8 atoms): from 85 s (1,736 k-points) to 5.3 min (1,584 k-points, spin-polarised) on 4 vCPUs, summing to 17 min.", "Together these used 35 vCPU-hours and 44 s of an H100.", "These runs were for 5 cuts of its faces together."]}}